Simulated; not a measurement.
{"formula": "Ag4AuSb", "space_group": "Pm", "property": "electric field gradients and quadrupole couplings", "method": {"name": "r²SCAN", "program": "dft", "known_error": "In our tests on 74 crystals, 83 quadrupole couplings of various elements lay typically 10% from the measured ones, and within 25% four times in five, though small ones can be far off."}, "notes": ["Spin–orbit coupling is left out, which can move the gradients at and beside Au and Sb. In our tests it moved some heavy elements' by next to nothing, and Bi's in Bi₂Se₃ by over half.", "The remaining notes are on the crystal's structure and ground state.", "The crystal's structure is within 0.1 Å of space group Amm2."], "caution": "Some of these results are doubtful; see the notes after them.", "values": {"sites": null}, "structure": {"cell": {"a": 3.036, "b": 4.755, "c": 8.022, "beta": 100.43}, "sites": [["Ag", "1a", 0, 0, 0], ["Ag", "1a", 0.3056, 0, 0.6314], ["Ag", "1b", 0.1064, 0.5, 0.2161], ["Ag", "1b", 0.756, 0.5, 0.5257], ["Au", "1a", 0.6531, 0, 0.3162], ["Sb", "1b", 0.4218, 0.5, 0.8589]], "relaxed_in": "r²SCAN", "starting_structure": "a calculated one from the Alexandria database"}, "ground_state": {"method": "r²SCAN", "program": "dft", "energy_above_hull_meV_per_atom": 89, "magnetic_order": "none"}, "notes_on_the_results": {"notes": ["The gradients are for atoms at rest. Vzz is the tensor's principal value of largest size, in 10²¹ V/m², and η its asymmetry. C_Q is the size of eQVzz/h, for ¹⁹⁷Au, which has spin 3/2 and Q = +547 mb (Stone, IAEA, INDC(NDS)-0833, 2021). A site's number counts its element's sites in the structure's order. None is given as a value, since a gradient at Au didn't settle.", "The gradient at Au didn't settle, since its Vzz of about +0.52 changes by 0.38 on a coarser mesh of k-points.", "Vzz at other sites: Ag1 −1.56 (with η = 0.87, so of unsure sign), Ag2 +1.24, Ag3 −3.28, Ag4 +1.91 (with η = 0.82, so of unsure sign), Sb +10.4.", "At another element's site that isn't called unsure, a coarser mesh of k-points may change the gradient by up to a quarter, or by 0.04 × 10²¹ V/m² where it is small."]}, "run_times": {"this_property": ["r²SCAN single point with electric field gradients, 2 runs (6 atoms, 800 eV cutoff): 50 s (1,694 k-points) and 2.0 min (3,520 k-points) on 16 vCPUs (AMD EPYC)."]}}